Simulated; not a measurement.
{"material": "amorphous Sn₅₀In₃₀Ge₂₀ oxide", "family": "amorphous oxide semiconductors", "design": {"base": "Sn", "second": "In", "second_percent": 30, "third": "Ge", "third_percent": 20, "fourth": null, "fourth_percent": 0}, "nominal_atomic_percent": {"Ge": 7.02, "In": 10.53, "O": 64.91, "Sn": 17.54}, "method": "One cell of this glass, which learned potentials quenched from the melt and DFT then relaxed. One cell's values scatter about the glass's. Springs kept the hot anions from pairing. So fast a quench leaves more disorder than a real glass has, and the composition may really crystallise or unmix. VASP then calculated the cells in r²SCAN+rVV10 at one k-point, without spin. A cell counts as relaxed if no force is over 0.15 eV/Å. A learned potential proposes how the ions follow a strain or a field, and directions in which it slides are pinned. That can leave one cell's modulus a fifth too high. The moduli are Voigt's averages, an upper bound. Neighbours are counted within 1.32 times the cation's usual distance to its three nearest anions, and their means are over the cations. The mean bond length averages each kind of bond's median. The formation energy is from the elements' crystals and molecules, whose runs had their own cutoff and k-meshes, with no correction. The electrons' responses are plain r²SCAN's. The spectrum is of independent electrons on a finer mesh, with the empty bands raised by HSE06's shift. Tauc's line is fitted where α is 30,000 to 200,000 per cm, and no gap is given where it ends well below the cells' lowest transitions. The index is at 633 nm, from ε∞ in a finite field, with that spectrum's dispersion.", "check_against_measurements": {"summary": "Against measurements on dense films and bulk glasses of oxides and oxynitrides, this method's mean error, and its root-mean-square error in a change, were: density 1% low and 5% (45 cases); Young's modulus 18% low and 21% (29 cases); index 1% high and 3% (34 cases); dielectric constant κ 3% low and 37% (76 cases); Tauc gap 13% low and 23% (31 cases, and 1 with no value). Over amorphous materials of all sorts, they were 1% high and 2% for 50 bond lengths, and 1% high and 13% for 53 coordination numbers. No formation energy or thermal conductivity was compared.", "properties": {"density": {"bar": "met", "least_change_taken_as_resolved": "12%"}, "Young's modulus": {"bar": "missed, with an error in a change of 21% (23% among films), against a bar of 11% and 64% for predicting no change", "least_change_taken_as_resolved": "26%"}, "refractive index": {"bar": "missed, with an error in a change of 4.1% among films, against a bar of 3.5% and 19% for predicting no change", "least_change_taken_as_resolved": "7%"}, "dielectric constant κ": {"bar": "missed, with an error in a change of 37% (45% among films), against a bar of 15% and 90% for predicting no change", "least_change_taken_as_resolved": "57%"}, "mean bond length": {"bar": "missed, with an error in a change of 2.7% among films, against a bar of 2% and 22% for predicting no change", "least_change_taken_as_resolved": "4%"}, "mean coordination number": {"bar": "missed, with an error in a change of 13% (15% among films), against a bar of 10% and 69% for predicting no change", "least_change_taken_as_resolved": "17%"}}}, "atoms_in_the_cell": {"Ge": 7, "In": 10, "O": 63, "Sn": 17}, "density_g_per_cm3": 6.185, "youngs_modulus_gpa": 103.392, "mean_coordination": 5.529, "mean_bond_length_angstrom": 2.045, "formation_energy_ev_per_atom": -1.755, "bulk_modulus_gpa": 98.368, "shear_modulus_gpa": 39.021, "failures": [], "structure_from_the_learned_potential": {"cubic_cell_side_angstrom": 10.833, "positions_angstrom": {"Ge": [[5.285, 5.794, 8.627], [6.971, 7.414, 2.311], [7.949, 5.388, 7.426], [4.853, 3.364, 10.43], [8.789, 10.533, 5.06], [5.342, 10.271, 1.373], [7.353, 1.468, 9.48]], "In": [[7.746, 2.229, 6.645], [1.183, 8.157, 8.916], [7.63, 4.326, 0.872], [0.11, 4.501, 6.226], [0.367, 0.688, 7.169], [9.674, 6.825, 0.09], [10.187, 10.792, 10.551], [10.754, 3.274, 3.218], [3.465, 5.252, 5.668], [6.905, 8.987, 9.949]], "O": [[7.303, 4.312, 6.189], [9.579, 4.853, 7.827], [7.922, 6.157, 3.756], [5.258, 9.636, 3.125], [2.697, 9.77, 4.085], [0.529, 2.787, 7.651], [10.517, 6.679, 2.042], [4.687, 8.712, 5.445], [9.534, 3.436, 5.036], [9.327, 4.746, 10.544], [4.511, 9.942, 7.644], [8.692, 7.991, 9.554], [9.768, 0.333, 3.773], [4.145, 3.862, 4.132], [6.221, 8.678, 1.043], [8.758, 2.347, 8.748], [5.474, 10.583, 10.321], [0.238, 8.894, 10.699], [9.235, 8.93, 5.635], [3.306, 3.276, 6.486], [1.369, 3.831, 4.662], [10.574, 1.988, 0.073], [6.161, 0.901, 1.989], [4.232, 1.006, 4.998], [2.515, 0.802, 7.75], [3.619, 10.573, 1.338], [2.99, 5.61, 2.456], [0.39, 8.59, 4.116], [6.88, 5.058, 8.796], [2.863, 9.033, 9.782], [2.507, 7.975, 1.833], [7.193, 9.436, 7.849], [4.927, 6.224, 6.92], [4.098, 2.066, 9.396], [8.898, 3.604, 2.442], [0.941, 4.07, 1.536], [1.993, 0.652, 10.428], [1.598, 3.547, 9.837], [8.209, 8.572, 2.864], [10.696, 7.483, 7.5], [6.438, 1.42, 8.017], [5.463, 7.517, 9.026], [2.796, 6.97, 4.676], [7.709, 6.481, 1.004], [6.569, 2.683, 10.563], [0.577, 10.549, 1.714], [1.875, 9.042, 6.827], [4.163, 4.502, 9.066], [7.019, 2.239, 4.661], [5.459, 4.887, 0.39], [9.231, 0.767, 6.41], [10.53, 6.236, 5.032], [8.094, 0.09, 10.313], [0.942, 6.427, 10.318], [10.4, 10.106, 8.435], [1.758, 5.77, 6.819], [7.066, 10.425, 5.106], [1.492, 0.796, 5.36], [5.358, 6.814, 2.895], [6.434, 4.034, 2.636], [3.75, 3.069, 1.024], [1.659, 1.791, 2.884], [7.699, 7.06, 6.958]], "Sn": [[10.321, 3.457, 9.439], [1.755, 2.349, 0.767], [7.818, 4.1, 4.105], [5.944, 0.687, 3.936], [3.727, 0.007, 9.304], [3.313, 10.242, 6.019], [3.856, 8.175, 3.464], [9.046, 8.611, 7.637], [2.604, 2.87, 8.247], [9.568, 7.4, 3.743], [5.724, 8.28, 7.064], [1.127, 7.479, 5.768], [2.016, 9.575, 0.742], [4.63, 4.666, 2.301], [2.773, 2.414, 4.619], [0.855, 10.556, 3.655], [1.494, 6.088, 1.374]]}}, "structure_relaxed_by_dft": {"cubic_cell_side_angstrom": 10.793, "positions_angstrom": {"Ge": [[5.262, 5.792, 8.625], [6.934, 7.41, 2.292], [7.914, 5.392, 7.407], [4.832, 3.353, 10.395], [8.764, 10.51, 5.02], [5.307, 10.244, 1.361], [7.314, 1.456, 9.445]], "In": [[7.727, 2.252, 6.623], [1.264, 7.976, 8.866], [7.605, 4.322, 0.86], [0.111, 4.496, 6.216], [0.366, 0.704, 7.143], [9.647, 6.819, 0.081], [10.142, 10.722, 10.498], [10.683, 3.188, 3.232], [3.486, 5.245, 5.665], [6.872, 8.96, 9.906]], "O": [[7.235, 4.326, 6.172], [9.543, 4.851, 7.811], [7.879, 6.155, 3.764], [5.241, 9.604, 3.112], [2.689, 9.73, 4.07], [0.534, 2.798, 7.63], [10.471, 6.668, 2.04], [4.675, 8.672, 5.412], [9.471, 3.421, 5.057], [9.31, 4.739, 10.517], [4.512, 9.912, 7.606], [8.646, 7.952, 9.505], [9.755, 0.39, 3.748], [4.145, 3.842, 4.123], [6.192, 8.65, 1.035], [8.727, 2.342, 8.72], [5.439, 10.56, 10.282], [0.245, 8.802, 10.594], [9.211, 8.899, 5.6], [3.313, 3.269, 6.463], [1.345, 3.792, 4.649], [10.535, 1.959, 0.066], [6.116, 0.925, 1.969], [4.219, 1.002, 4.981], [2.505, 0.809, 7.712], [3.573, 10.511, 1.35], [2.958, 5.567, 2.495], [0.392, 8.576, 4.091], [6.864, 5.062, 8.797], [2.881, 8.962, 9.727], [2.486, 7.912, 1.824], [7.176, 9.437, 7.812], [4.93, 6.212, 6.903], [4.083, 2.053, 9.366], [8.866, 3.603, 2.438], [0.924, 4.016, 1.562], [1.983, 0.619, 10.372], [1.603, 3.527, 9.822], [8.182, 8.568, 2.844], [10.656, 7.454, 7.464], [6.4, 1.427, 7.975], [5.437, 7.519, 9.001], [2.788, 6.94, 4.666], [7.687, 6.464, 0.997], [6.545, 2.683, 10.532], [0.54, 10.46, 1.674], [1.878, 9.004, 6.812], [4.127, 4.493, 9.027], [6.985, 2.236, 4.64], [5.413, 4.901, 0.381], [9.196, 0.776, 6.377], [10.509, 6.203, 4.995], [8.05, 0.078, 10.293], [0.975, 6.327, 10.284], [10.321, 10.111, 8.398], [1.775, 5.768, 6.834], [7.041, 10.362, 5.067], [1.49, 0.793, 5.338], [5.324, 6.781, 2.871], [6.41, 4.03, 2.623], [3.732, 3.048, 1.032], [1.659, 1.737, 2.871], [7.672, 7.063, 6.915]], "Sn": [[10.289, 3.445, 9.417], [1.75, 2.31, 0.766], [7.776, 4.102, 4.098], [5.924, 0.688, 3.915], [3.707, 0.001, 9.252], [3.303, 10.206, 5.996], [3.839, 8.144, 3.445], [9.033, 8.616, 7.616], [2.607, 2.878, 8.22], [9.523, 7.39, 3.743], [5.731, 8.262, 7.021], [1.127, 7.461, 5.737], [1.998, 9.492, 0.708], [4.611, 4.659, 2.292], [2.772, 2.409, 4.612], [0.871, 10.53, 3.61], [1.467, 6.016, 1.4]]}}, "run_times": ["melt and quench on the learned potential PET-MAD-S 1.6 (with VASP's single points, to correct its pressure), 6 runs (97 to 102 atoms): 2,391 to 3,653 s each on 16 vCPUs (AMD EPYC, Intel Xeon).", "r²SCAN+rVV10 relaxation in VASP, 6 runs (97 to 102 atoms): 833 to 2,267 s each on 16 vCPUs (AMD EPYC, Intel Xeon).", "r²SCAN response to a field in VASP, 4 runs (97 atoms): 1,376 to 4,708 s each on 16 vCPUs (AMD EPYC, Intel Xeon).", "r²SCAN+rVV10 force constants in VASP, 4 runs (97 atoms): 1,224 to 1,838 s each on 16 vCPUs (AMD EPYC).", "r²SCAN+rVV10 elastic constants in VASP, 6 runs (97 to 102 atoms): 2,064 to 3,286 s each on 16 vCPUs (AMD EPYC, Intel Xeon).", "HSE06 levels in VASP, 4 runs (97 atoms): 231 to 330 s each on 16 vCPUs (AMD EPYC, Intel Xeon).", "r²SCAN optical spectrum in VASP, 4 runs (97 atoms): 1,332 to 3,727 s each on 16 vCPUs (AMD EPYC, Intel Xeon)."]}